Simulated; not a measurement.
{"material": "amorphous La₃₄Al₇Te₅₉ oxide", "family": "optical oxide films and glasses", "design": {"base": "Te", "second": "La", "second_percent": 34, "third": "Al", "third_percent": 7, "fourth": null, "fourth_percent": 0}, "nominal_atomic_percent": {"Al": 2.5, "La": 12.16, "O": 64.22, "Te": 21.11}, "method": "One cell of this glass, which learned potentials quenched from the melt and DFT then relaxed. One cell's values scatter about the glass's. Springs kept the hot anions from pairing. So fast a quench leaves more disorder than a real glass has, and the composition may really crystallise or unmix. VASP then calculated the cells in r²SCAN+rVV10 at one k-point, without spin. A cell counts as relaxed if no force is over 0.15 eV/Å. A learned potential proposes how the ions follow a strain or a field, and directions in which it slides are pinned. That can leave one cell's modulus a fifth too high. The moduli are Voigt's averages, an upper bound. Neighbours are counted within 1.32 times the cation's usual distance to its three nearest anions, and their means are over the cations. The mean bond length averages each kind of bond's median. The formation energy is from the elements' crystals and molecules, whose runs had their own cutoff and k-meshes, with no correction. The electrons' responses are plain r²SCAN's. The spectrum is of independent electrons on a finer mesh, with the empty bands raised by HSE06's shift. Tauc's line is fitted where α is 30,000 to 200,000 per cm, and no gap is given where it ends well below the cells' lowest transitions. The index is at 633 nm, from ε∞ in a finite field, with that spectrum's dispersion.", "check_against_measurements": {"summary": "Against measurements on dense films and bulk glasses of oxides and oxynitrides, this method's mean error, and its root-mean-square error in a change, were: density 1% low and 5% (45 cases); Young's modulus 18% low and 21% (29 cases); index 1% high and 3% (34 cases); dielectric constant κ 3% low and 37% (76 cases); Tauc gap 13% low and 23% (31 cases, and 1 with no value). Over amorphous materials of all sorts, they were 1% high and 2% for 50 bond lengths, and 1% high and 13% for 53 coordination numbers. No formation energy or thermal conductivity was compared.", "properties": {"density": {"bar": "met", "least_change_taken_as_resolved": "12%"}, "Young's modulus": {"bar": "missed, with an error in a change of 21% (23% among films), against a bar of 11% and 64% for predicting no change", "least_change_taken_as_resolved": "26%"}, "refractive index": {"bar": "missed, with an error in a change of 4.1% among films, against a bar of 3.5% and 19% for predicting no change", "least_change_taken_as_resolved": "7%"}, "dielectric constant κ": {"bar": "missed, with an error in a change of 37% (45% among films), against a bar of 15% and 90% for predicting no change", "least_change_taken_as_resolved": "57%"}, "Tauc gap": {"bar": "missed, with an error in a change of 23%, against a bar of 9% and 39% for predicting no change", "least_change_taken_as_resolved": "26%"}, "mean bond length": {"bar": "missed, with an error in a change of 2.7% among films, against a bar of 2% and 22% for predicting no change", "least_change_taken_as_resolved": "4%"}, "mean coordination number": {"bar": "missed, with an error in a change of 13% (15% among films), against a bar of 10% and 69% for predicting no change", "least_change_taken_as_resolved": "17%"}}}, "known_limit": "In the comparison with measurements, five of nine films with much La or Zr had a calculated κ of 1.6 to 1.8 times the measured one, though two of LaLuO₃ had a third too little. So a rise in κ that comes from adding either may not be real.", "atoms_in_the_cell": {"Al": 3, "La": 13, "O": 66, "Te": 21}, "density_g_per_cm3": 5.435, "youngs_modulus_gpa": 41.981, "mean_coordination": 5.027, "mean_bond_length_angstrom": 2.237, "formation_energy_ev_per_atom": -2.169, "static_dielectric_constant": 16.997, "refractive_index": 2.016, "tauc_gap_ev": 3.811, "bulk_modulus_gpa": 34.147, "shear_modulus_gpa": 16.208, "electronic_dielectric_constant": 3.884, "hse06_gap_between_levels_at_gamma_ev": 3.763, "failures": [], "structure_from_the_learned_potential": {"cubic_cell_side_angstrom": 12.006, "positions_angstrom": {"Al": [[10.595, 7.551, 8.741], [8.979, 8.041, 11.209], [8.829, 5.143, 11.756]], "La": [[0.932, 10.34, 7.259], [6.384, 6.156, 9.463], [7.856, 2.123, 11.602], [4.617, 9.213, 7.622], [4.879, 10.931, 1.792], [8.912, 10.194, 1.735], [6.854, 10.936, 4.938], [0.762, 11.102, 2.404], [10.398, 3.731, 8.762], [1.379, 6.597, 7.53], [0.558, 3.918, 4.523], [0.773, 5.366, 11.075], [2.46, 11.614, 10.617]], "O": [[11.561, 11.641, 5.51], [8.988, 1.399, 9.274], [5.423, 6.632, 7.063], [1.884, 2.01, 5.099], [0.902, 0.695, 0.451], [1.482, 9.972, 4.678], [4.777, 11.398, 9.443], [10.754, 11.486, 8.059], [10.708, 5.507, 0.189], [9.747, 7.993, 0.83], [1.985, 4.48, 6.478], [0.688, 7.132, 0.98], [4.326, 7.352, 9.232], [2.853, 0.247, 3.022], [9.833, 7.38, 4.55], [9.017, 10.661, 6.067], [7.881, 9.306, 11.678], [5.657, 11.621, 6.938], [7.107, 4.482, 11.787], [8.463, 6.5, 10.678], [1.618, 10.051, 0.305], [5.706, 6.943, 11.731], [9.145, 3.413, 6.504], [3.187, 9.488, 2.623], [8.008, 1.651, 2.123], [6.917, 10.09, 2.838], [1.806, 7.034, 9.957], [1.057, 4.105, 9.02], [5.139, 9.866, 11.615], [8.671, 5.603, 1.56], [10.103, 8.667, 10.03], [9.077, 7.523, 7.717], [4.013, 0.502, 0.173], [0.305, 10.687, 9.926], [10.958, 10.464, 0.404], [1.219, 4.873, 2.495], [11.889, 2.729, 6.915], [5.754, 0.615, 3.449], [6.437, 4.252, 5.717], [11.188, 5.529, 6.471], [7.488, 4.242, 8.444], [9.397, 3.754, 10.817], [10.262, 1.92, 0.889], [4.463, 9.864, 5.127], [11.849, 8.323, 7.774], [10.3, 4.621, 4.026], [2.859, 11.783, 7.675], [4.701, 4.643, 10.729], [2.53, 8.544, 6.801], [10.313, 11.895, 2.693], [11.19, 9.215, 3.004], [0.306, 2.161, 2.693], [8.646, 0.81, 4.599], [5.81, 1.947, 10.483], [7.154, 11.721, 0.269], [4.655, 6.147, 4.323], [3.154, 1.779, 9.838], [2.852, 9.486, 9.55], [4.186, 2.719, 3.624], [11.238, 6.019, 9.273], [11.701, 1.648, 9.729], [6.784, 8.599, 9.06], [6.971, 8.988, 6.424], [5.76, 2.489, 1.223], [2.917, 5.73, 0.49], [0.662, 7.123, 4.469]], "Te": [[8.171, 9.208, 7.86], [4.199, 2.275, 11.389], [5.385, 5.241, 0.393], [3.446, 1.166, 4.531], [7.364, 3.13, 6.975], [9.659, 1.607, 3.076], [10.447, 0.264, 9.807], [11.461, 8.539, 4.731], [6.129, 2.429, 3.038], [3.032, 8.823, 4.43], [1.618, 2.961, 7.592], [3.313, 8.017, 10.654], [9.625, 5.634, 5.453], [2.097, 6.467, 2.046], [4.528, 0.649, 8.082], [9.993, 0.268, 6.283], [6.122, 6.263, 5.379], [10.35, 6.447, 1.811], [0.049, 9.395, 11.344], [0.111, 2.331, 0.834], [6.681, 10.566, 10.821]]}}, "structure_relaxed_by_dft": {"cubic_cell_side_angstrom": 11.976, "positions_angstrom": {"Al": [[10.581, 7.56, 8.707], [8.982, 8.041, 11.181], [8.874, 5.134, 11.728]], "La": [[0.944, 10.351, 7.227], [6.429, 6.165, 9.433], [7.88, 2.133, 11.546], [4.655, 9.246, 7.614], [4.846, 10.873, 1.786], [8.891, 10.169, 1.732], [6.813, 10.89, 4.925], [0.778, 11.022, 2.402], [10.352, 3.793, 8.674], [1.373, 6.598, 7.412], [0.59, 3.92, 4.438], [0.792, 5.365, 10.996], [2.442, 11.624, 10.575]], "O": [[11.527, 11.651, 5.466], [8.992, 1.444, 9.182], [5.488, 6.54, 7.091], [1.893, 2.03, 5.047], [0.88, 0.693, 0.438], [1.49, 9.97, 4.725], [4.777, 11.386, 9.385], [10.711, 11.454, 8.004], [10.735, 5.525, 0.192], [9.714, 7.968, 0.849], [1.916, 4.437, 6.458], [0.725, 7.193, 0.95], [4.417, 7.423, 9.23], [2.843, 0.238, 3.008], [9.772, 7.328, 4.562], [9.012, 10.599, 6.023], [7.873, 9.298, 11.641], [5.647, 11.644, 6.908], [7.148, 4.487, 11.761], [8.499, 6.491, 10.641], [1.634, 10.038, 0.269], [5.752, 6.94, 11.717], [8.987, 3.376, 6.4], [3.118, 9.469, 2.64], [7.999, 1.676, 2.109], [6.881, 10.064, 2.814], [1.909, 6.973, 9.852], [0.994, 4.077, 8.963], [5.171, 9.86, 11.579], [8.715, 5.566, 1.574], [10.103, 8.682, 10.005], [9.067, 7.569, 7.693], [4.019, 0.509, 0.161], [0.281, 10.701, 9.89], [10.958, 10.395, 0.399], [1.138, 4.926, 2.403], [11.798, 2.716, 6.853], [5.751, 0.623, 3.403], [6.127, 3.967, 5.955], [10.919, 5.531, 6.621], [7.569, 4.227, 8.474], [9.456, 3.749, 10.794], [10.241, 1.938, 0.891], [4.454, 9.858, 5.094], [11.844, 8.328, 7.745], [10.298, 4.609, 4.079], [2.859, 11.776, 7.644], [4.761, 4.642, 10.712], [2.576, 8.551, 6.761], [10.321, 11.874, 2.628], [11.195, 9.116, 3.042], [0.328, 2.209, 2.652], [8.638, 0.723, 4.52], [5.817, 1.934, 10.45], [7.194, 11.709, 0.272], [4.175, 5.828, 4.663], [3.179, 1.798, 9.813], [2.818, 9.485, 9.524], [4.176, 2.704, 3.495], [11.24, 6.054, 9.294], [11.712, 1.626, 9.645], [6.821, 8.626, 9.062], [6.943, 9.002, 6.454], [5.774, 2.506, 1.171], [2.936, 5.733, 0.478], [0.618, 7.083, 4.71]], "Te": [[8.176, 9.247, 7.845], [4.225, 2.275, 11.372], [5.437, 5.242, 0.392], [3.451, 1.203, 4.473], [7.319, 2.987, 7.126], [9.651, 1.592, 3.057], [10.432, 0.284, 9.736], [11.344, 8.485, 4.799], [6.135, 2.419, 2.983], [3.001, 8.813, 4.463], [1.542, 2.922, 7.552], [3.321, 8.019, 10.604], [9.48, 5.57, 5.447], [2.106, 6.476, 2.001], [4.511, 0.686, 8.052], [9.949, 0.26, 6.236], [5.831, 5.905, 5.388], [10.374, 6.445, 1.808], [0.077, 9.371, 11.28], [0.115, 2.337, 0.805], [6.703, 10.572, 10.794]]}}, "run_times": ["melt and quench on the learned potential PET-MAD-S 1.6 (with VASP's single points, to correct its pressure), 6 runs (98 to 103 atoms): 3,848 to 8,140 s each on 4 vCPUs (AMD EPYC, Intel Xeon).", "r²SCAN+rVV10 relaxation in VASP, 6 runs (98 to 103 atoms): 881 to 2,777 s each on 16 vCPUs (AMD EPYC).", "r²SCAN response to a field in VASP, 4 runs (98 to 103 atoms): 1,598 to 5,006 s each on 16 vCPUs (AMD EPYC, Intel Xeon).", "r²SCAN+rVV10 force constants in VASP, 4 runs (98 to 103 atoms): 1,165 to 1,629 s each on 16 vCPUs (AMD EPYC).", "r²SCAN+rVV10 elastic constants in VASP, 6 runs (98 to 103 atoms): 1,545 to 3,472 s each on 16 vCPUs (AMD EPYC).", "HSE06 levels in VASP, 4 runs (98 to 103 atoms): 267 to 564 s each on 16 vCPUs (AMD EPYC).", "r²SCAN optical spectrum in VASP, 4 runs (98 to 103 atoms): 639 to 1,551 s each on 16 vCPUs (AMD EPYC, Intel Xeon)."]}